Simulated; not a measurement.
{"formula": "C12H12BN8Tl", "space_group": "P-1", "property": "electric field gradients and quadrupole couplings", "method": {"name": "r²SCAN+rVV10", "program": "dft", "known_error": "In our tests on 74 crystals, 83 quadrupole couplings of various elements lay typically 10% from the measured ones, and within 25% four times in five, though small ones can be far off."}, "notes": ["The gradients are for atoms at rest. Vzz is the tensor's principal value of largest size. A coupling is the size of eQVzz/h, for the isotope's tabulated quadrupole moment Q (Stone, IAEA, INDC(NDS)-0833, 2021). A site's number counts its element's sites in the structure's order.", "Spin–orbit coupling is left out, which can move the gradients at and beside Tl. In our tests it moved some heavy elements' by next to nothing, and Bi's in Bi₂Se₃ by over half.", "We haven't compared a gradient at Tl with measurement, so the known error doesn't cover it.", "Our tests had no ²H, and no ¹⁴N in a molecule. Where water or a CH₃, NH₃ or NH₄ group turns, a measured coupling is an average, and can be far smaller.", "The remaining notes are on the crystal's structure and ground state.", "The gap in r²SCAN+rVV10 is typically 20 to 30% too narrow, by our tests.", "With spin–orbit coupling a gap in r²SCAN+rVV10 is usually too narrow, so it needn't be nearer the real one than the gap without."], "caution": "Some of these results are doubtful; see the notes after them.", "values": {"sites": {"Tl": {"Vzz_1e21_V_per_m2": -19.1, "asymmetry": 0.14}, "B": {"Vzz_1e21_V_per_m2": -0.102, "asymmetry": 0.94, "Vzz_axis": "at 23° to its shortest bond (to N)", "isotope": "11B", "quadrupole_coupling_size_MHz": 0.1, "highest_NQR_line_MHz": 0.057}, "C1": {"Vzz_1e21_V_per_m2": -1.7, "asymmetry": 0.28}, "C2": {"Vzz_1e21_V_per_m2": -2.12, "asymmetry": 0.05}, "C3": {"Vzz_1e21_V_per_m2": -1.84, "asymmetry": 0.06}, "C4": {"Vzz_1e21_V_per_m2": -2.03, "asymmetry": 0.32}, "C5": {"Vzz_1e21_V_per_m2": -2.16, "asymmetry": 0.15}, "C6": {"Vzz_1e21_V_per_m2": -1.93, "asymmetry": 0.26}, "C7": {"Vzz_1e21_V_per_m2": -2.15, "asymmetry": 0.51}, "C8": {"Vzz_1e21_V_per_m2": -2.07, "asymmetry": 0.04}, "C9": {"Vzz_1e21_V_per_m2": -2.27, "asymmetry": 0.4}, "C10": {"Vzz_1e21_V_per_m2": -2.16, "asymmetry": 0.53}, "C11": {"Vzz_1e21_V_per_m2": -1.78, "asymmetry": 0.24}, "C12": {"Vzz_1e21_V_per_m2": -2.19, "asymmetry": 0.49}, "N1": {"Vzz_1e21_V_per_m2": -7.08, "asymmetry": 0.09, "isotope": "14N", "quadrupole_coupling_size_MHz": 3.5, "highest_NQR_line_MHz": 2.71}, "N2": {"Vzz_1e21_V_per_m2": -6.38, "asymmetry": 0.18, "isotope": "14N", "quadrupole_coupling_size_MHz": 3.15, "highest_NQR_line_MHz": 2.51}, "N3": {"Vzz_1e21_V_per_m2": -7.62, "asymmetry": 0.06, "isotope": "14N", "quadrupole_coupling_size_MHz": 3.76, "highest_NQR_line_MHz": 2.88}, "N4": {"Vzz_1e21_V_per_m2": -7.01, "asymmetry": 0.1, "isotope": "14N", "quadrupole_coupling_size_MHz": 3.46, "highest_NQR_line_MHz": 2.68}, "N5": {"Vzz_1e21_V_per_m2": 3.38, "asymmetry": 0.62, "isotope": "14N", "quadrupole_coupling_size_MHz": 1.67, "highest_NQR_line_MHz": 1.51}, "N6": {"Vzz_1e21_V_per_m2": 3.34, "asymmetry": 0.7, "isotope": "14N", "quadrupole_coupling_size_MHz": 1.65, "highest_NQR_line_MHz": 1.52}, "N7": {"Vzz_1e21_V_per_m2": 3.36, "asymmetry": 0.63, "isotope": "14N", "quadrupole_coupling_size_MHz": 1.66, "highest_NQR_line_MHz": 1.51}, "N8": {"Vzz_1e21_V_per_m2": 3.27, "asymmetry": 0.64, "isotope": "14N", "quadrupole_coupling_size_MHz": 1.62, "highest_NQR_line_MHz": 1.47}, "H1": {"Vzz_1e21_V_per_m2": 3.0, "asymmetry": 0.09, "isotope": "2H", "quadrupole_coupling_size_MHz": 0.207, "highest_NQR_line_MHz": 0.16}, "H2": {"Vzz_1e21_V_per_m2": 2.89, "asymmetry": 0.09, "isotope": "2H", "quadrupole_coupling_size_MHz": 0.2, "highest_NQR_line_MHz": 0.154}, "H3": {"Vzz_1e21_V_per_m2": 2.77, "asymmetry": 0.1, "isotope": "2H", "quadrupole_coupling_size_MHz": 0.192, "highest_NQR_line_MHz": 0.149}, "H4": {"Vzz_1e21_V_per_m2": 2.88, "asymmetry": 0.07, "isotope": "2H", "quadrupole_coupling_size_MHz": 0.199, "highest_NQR_line_MHz": 0.153}, "H5": {"Vzz_1e21_V_per_m2": 2.94, "asymmetry": 0.09, "isotope": "2H", "quadrupole_coupling_size_MHz": 0.203, "highest_NQR_line_MHz": 0.157}, "H6": {"Vzz_1e21_V_per_m2": 3.0, "asymmetry": 0.07, "isotope": "2H", "quadrupole_coupling_size_MHz": 0.207, "highest_NQR_line_MHz": 0.159}, "H7": {"Vzz_1e21_V_per_m2": 2.86, "asymmetry": 0.11, "isotope": "2H", "quadrupole_coupling_size_MHz": 0.198, "highest_NQR_line_MHz": 0.154}, "H8": {"Vzz_1e21_V_per_m2": 2.99, "asymmetry": 0.09, "isotope": "2H", "quadrupole_coupling_size_MHz": 0.207, "highest_NQR_line_MHz": 0.159}, "H9": {"Vzz_1e21_V_per_m2": 2.95, "asymmetry": 0.1, "isotope": "2H", "quadrupole_coupling_size_MHz": 0.204, "highest_NQR_line_MHz": 0.158}, "H10": {"Vzz_1e21_V_per_m2": 2.99, "asymmetry": 0.08, "isotope": "2H", "quadrupole_coupling_size_MHz": 0.207, "highest_NQR_line_MHz": 0.159}, "H11": {"Vzz_1e21_V_per_m2": 2.99, "asymmetry": 0.09, "isotope": "2H", "quadrupole_coupling_size_MHz": 0.207, "highest_NQR_line_MHz": 0.16}, "H12": {"Vzz_1e21_V_per_m2": 2.92, "asymmetry": 0.09, "isotope": "2H", "quadrupole_coupling_size_MHz": 0.202, "highest_NQR_line_MHz": 0.156}}}, "structure": {"cell": {"a": 8.27, "b": 8.737, "c": 10.159, "alpha": 92.44, "beta": 100.66, "gamma": 104.99}, "sites": [["Tl", "2i", 0.0367, 0.3221, 0.1241], ["B", "2i", 0.3998, 0.2877, 0.7227], ["C", "2i", 0.1597, 0.6939, 0.3157], ["C", "2i", 0.1997, 0.0326, 0.7872], ["C", "2i", 0.2026, 0.3025, 0.4944], ["C", "2i", 0.2003, 0.0903, 0.3792], ["C", "2i", 0.2511, 0.4855, 0.8076], ["C", "2i", 0.2511, 0.0727, 1.0027], ["C", "2i", 0.3045, 0.0956, 0.5017], ["C", "2i", 0.3035, 0.7464, 0.1608], ["C", "2i", 0.3195, 0.6789, 0.3661], ["C", "2i", 0.3502, 0.2024, 0.9572], ["C", "2i", 0.3834, 0.7071, 0.7459], ["C", "2i", 0.4676, 0.5975, 0.7178], ["N", "2i", 0.1371, 0.2214, 0.3753], ["N", "2i", 0.1569, 0.967, 0.8949], ["N", "2i", 0.1503, 0.7368, 0.1864], ["N", "2i", 0.2476, 0.6356, 0.8025], ["N", "2i", 0.3056, 0.2319, 0.5759], ["N", "2i", 0.3168, 0.1761, 0.8189], ["N", "2i", 0.3824, 0.4554, 0.7581], ["N", "2i", 0.4121, 0.7129, 0.2664], ["H", "2i", 0.0535, 0.6806, 0.366], ["H", "2i", 0.1475, 0.9797, 0.6853], ["H", "2i", 0.1594, 0.3948, 0.8449], ["H", "2i", 0.1649, -0.0004, 0.2958], ["H", "2i", 0.1806, 0.4139, 0.5252], ["H", "2i", 0.2421, 0.0485, 0.1045], ["H", "2i", 0.3411, 0.7786, 0.0673], ["H", "2i", 0.3756, 0.0149, 0.5423], ["H", "2i", 0.3757, 0.6518, 0.4637], ["H", "2i", 0.4146, 0.8325, 0.7323], ["H", "2i", 0.4383, 0.3099, 1.0101], ["H", "2i", 0.42, 0.3915, 0.3246]], "relaxed_in": "r²SCAN+rVV10", "starting_structure": "a measured one from the Crystallography Open Database"}, "ground_state": {"method": "r²SCAN+rVV10", "program": "dft", "energy_above_hull_meV_per_atom": 178, "magnetic_order": "none"}, "notes_on_the_results": {"notes": ["By Löwdin's projections, B's p orbital along the axis of Vzz holds 0.65 electrons, and the two across it 0.64 each on average. These counts move charge from anions to cations, so they compare only between sites with like neighbours, and to about 0.03 electron. In our tests an imbalance of under 0.2 electron followed the gradient poorly.", "Where the asymmetry is near 1, Vzz's sign and axis say little."]}, "run_times": {"this_property": ["r²SCAN+rVV10 single point with electric field gradients (68 atoms, 72 k-points): 41 s on 16 vCPUs (AMD EPYC).", "r²SCAN+rVV10 single point (68 atoms, 72 k-points): 91 s on 16 vCPUs (AMD EPYC).", "Together these used 35 vCPU-minutes."]}}